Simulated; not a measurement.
{"formula": "Hg2CdTe2S", "space_group": "Cmc2_1", "property": "Seebeck coefficient against doping and temperature", "of": {"carriers": "electrons"}, "method": {"name": "Boltzmann equation at a constant relaxation time, on HSE06's bands with spin–orbit coupling, as our own script fitted them to its levels and r²SCAN's", "program": "The DFT code and BoltzTraP2 26.3.1", "known_error": "In our tests on five undoped semimetals at 300 K, it had the wrong sign in two, and missed the measured coefficients by 8 to 79 μV/K, while it gave another, Fe₂VAl, a false gap of about 1 eV. In later tests with the DFT code on ScAs and WSi₂, whose bands overlap by over 1 eV, it had the right signs, and missed their small coefficients by up to 7 μV/K. In our tests on 16 doped crystals with gaps under 1 eV in r²SCAN, it missed 66 measured coefficients by 20 μV/K in the median, and nine in ten by under 70."}, "notes": ["BoltzTraP2 interpolated the bands from 99 k-points that symmetry leaves distinct, and misses further points near the edges by about 2 meV.", "The undoped values hang on the gap, and the coefficient above all on the assumption that electrons and holes have the same relaxation time. At 300 and 600 K they hold only for a perfect crystal, since a real one's defects can outnumber so few carriers. At 300 K the coefficient can be tens of μV/K off, since the sums count no state over 18 kT from the Fermi level.", "Each mass is that of one parabolic band with as many electrons and the same conductivity or Seebeck coefficient. Those are of the electrons alone, and count the undoped crystal's own among them.", "The values without an axis are for grains of all orientations side by side.", "While one sign of carrier conducts, the coefficient depends on how the relaxation time changes with energy, and not on its length. The second set of values has scattering in proportion to the density of states, which in doped crystals missed measurements by more, nearly always falling short, and sometimes had the wrong sign.", "The highest power factor is sought among the dopings of 10¹⁷ to 10²¹ per cm³ that give the coefficient the carriers' own sign, and leave the Fermi level within 0.5 eV of the gap.", "Doping only moves the Fermi level in the static crystal's bands, which is crude at 10²¹ per cm³. Phonon drag and polarons are left out, and whether the crystal can be so doped or so heated isn't calculated.", "The remaining notes are on the crystal's structure and ground state.", "The ground state's two gaps alone don't show whether spin–orbit coupling has inverted the bands.", "With spin–orbit coupling a gap in r²SCAN+rVV10 is usually too narrow, unless the bands are inverted, so it needn't be nearer the real one than the gap without."], "caution": "Some of these results are doubtful; see the notes after them.", "values": {"net_doping_per_cm3": [1e+18, 1e+19, 1e+20, 1e+21], "seebeck_coefficient_microvolt_per_K": {"300 K": [-137, -44, null, null], "600 K": [-222, -87, null, null], "900 K": [-238, -127, null, null]}, "seebeck_coefficient_with_scattering_by_density_of_states_microvolt_per_K": {"300 K": [-85, -11, null, null], "600 K": [-155, -30, null, null], "900 K": [-183, -55, null, null]}, "seebeck_coefficient_by_axis_microvolt_per_K": {"a": {"300 K": [-136, -44, null, null], "600 K": [-221, -86, null, null], "900 K": [-239, -125, null, null]}, "b": {"300 K": [-136, -44, null, null], "600 K": [-222, -87, null, null], "900 K": [-235, -126, null, null]}, "c": {"300 K": [-138, -46, null, null], "600 K": [-225, -89, null, null], "900 K": [-240, -129, null, null]}}, "conductivity_over_relaxation_time_1e18_per_ohm_m_s": {"300 K": [0.45, 3.1, null, null], "600 K": [0.39, 2.9, null, null], "900 K": [0.46, 2.7, null, null]}, "conductivity_over_relaxation_time_by_axis_1e18_per_ohm_m_s": {"a": {"300 K": [0.47, 3.2, null, null], "600 K": [0.41, 3.0, null, null], "900 K": [0.48, 2.8, null, null]}, "b": {"300 K": [0.43, 2.9, null, null], "600 K": [0.38, 2.8, null, null], "900 K": [0.44, 2.6, null, null]}, "c": {"300 K": [0.44, 3.1, null, null], "600 K": [0.39, 3.0, null, null], "900 K": [0.46, 2.8, null, null]}}, "undoped_seebeck_coefficient_microvolt_per_K": {"300 K": -684, "600 K": -343, "900 K": -233}, "undoped_seebeck_coefficient_with_scattering_by_density_of_states_microvolt_per_K": {"300 K": -767, "600 K": -363, "900 K": -232}, "undoped_seebeck_coefficient_by_axis_microvolt_per_K": {"a": {"300 K": -663, "600 K": -346, "900 K": -240}, "b": {"300 K": -674, "600 K": -336, "900 K": -226}, "c": {"300 K": -717, "600 K": -348, "900 K": -232}}, "undoped_conductivity_over_relaxation_time_1e18_per_ohm_m_s": {"300 K": 0.00012, "600 K": 0.033, "900 K": 0.27}, "undoped_conductivity_over_relaxation_time_by_axis_1e18_per_ohm_m_s": {"a": {"300 K": 0.00012, "600 K": 0.035, "900 K": 0.28}, "b": {"300 K": 0.00011, "600 K": 0.032, "900 K": 0.26}, "c": {"300 K": 0.00011, "600 K": 0.033, "900 K": 0.27}}, "undoped_carriers_of_each_sign_per_cm3": {"300 K": 220000000000000.0, "600 K": 7.6e+16, "900 K": 7.2e+17}, "fermi_level_above_the_conduction_band_bottom_eV": {"300 K": [0.06, 0.24, null, null], "600 K": [0.02, 0.23, null, null], "900 K": [-0.02, 0.2, null, null]}, "conductivity_mass_in_electron_masses": {"300 K": [0.063, 0.092, null, null], "600 K": [0.073, 0.096, null, null], "900 K": [0.084, 0.1, null, null]}, "seebeck_mass_in_electron_masses": {"300 K": [0.054, 0.069, null, null], "600 K": [0.059, 0.071, null, null], "900 K": [0.065, 0.075, null, null]}, "highest_power_factor_over_relaxation_time_1e10_W_per_m_K2_s": {"300 K": 0.84, "600 K": 2.3, "900 K": 4.4}, "doping_at_that_power_factor_per_cm3": {"300 K": 1e+18, "600 K": 4e+18, "900 K": 1e+19}, "seebeck_coefficient_at_that_power_factor_microvolt_per_K": {"300 K": -137, "600 K": -129, "900 K": -121}, "gap_of_these_bands_eV": 0.47}, "structure": {"cell": {"a": 13.361, "b": 7.68, "c": 7.307}, "sites": [["Hg", "8b", 0.1575, 0.1805, 0], ["Cd", "4a", 0, 0.3595, 0.4562], ["Te", "8b", 0.1608, 0.1709, 0.6125], ["S", "4a", 0, 0.3436, 0.1097]], "relaxed_in": "r²SCAN+rVV10", "starting_structure": "a calculated one from the Alexandria database"}, "ground_state": {"method": "r²SCAN+rVV10", "program": "dft", "energy_above_hull_meV_per_atom": 56, "magnetic_order": "none"}, "notes_on_the_results": {"notes": ["The bands are r²SCAN's, corrected by a fit to HSE06's own levels at 38 k-points. Near the edges the fit misses a point that is left out of it by about 4 meV, on average.", "The bands have a gap of 0.47 eV, against a gap of 0.09 eV in r²SCAN with spin–orbit coupling.", "Within 0.3 eV of their bottom, the conduction bands have minima at Γ (one valley).", "The undoped crystal's own electrons and holes change the coefficient by 10 μV/K or more up to 10¹⁸ per cm³ at 900 K, and the second set's often at heavier doping and lower temperature too. Those values hang on the gap, and on giving electrons and holes the same relaxation time.", "A null Seebeck coefficient at one doping is where the Fermi level would lie over 0.5 eV beyond the gap, which wasn't calculated.", "The remaining notes are on the crystal's structure and ground state.", "In r²SCAN+rVV10, a gap as narrow as this crystal's is often half the real one, or less."]}, "run_times": {"this_property": ["r²SCAN single point, 2 runs (12 atoms): 11 s (36 k-points) and 25 s (5×5×5 k-mesh) on 4 vCPUs (AMD EPYC 9R45).", "r²SCAN single point with band energies, 2 runs (12 atoms, 72 k-points): 18 s (bands at 4 k-points) and 70 s (bands at 76 k-points) on 4 vCPUs.", "r²SCAN single point with band energies (12 atoms, 72 k-points, bands at 4 k-points): 7 s on 16 vCPUs (AMD EPYC).", "r²SCAN+SOC single point with band energies, 7 runs (12 atoms, 72 k-points): from 35 s (bands at 16 k-points) to 82 s (bands at 64 k-points) on 16 vCPUs (AMD EPYC), summing to 5.7 min.", "Gaussian-process model of a hybrid's correction to the bands, 3 runs: 1 to 2 s each on 4 vCPUs (AMD EPYC), summing to 5 s.", "HSE06+SOC single point with band energies, 5 runs (12 atoms, 3×3×3 k-mesh, bands at 6 k-points, light settings): 3.7 to 7.8 min each on 32 vCPUs, summing to 26 min.", "BoltzTraP2, band interpolation and Boltzmann transport (12 atoms, 12 bands, 99 irreducible k-points): 10 s on 4 vCPUs (AMD EPYC).", "BoltzTraP2, band interpolation and search for valleys (12 atoms, 12 bands, 99 irreducible k-points): 6 s on 4 vCPUs (AMD EPYC).", "Together these used 16 vCPU-hours."]}}